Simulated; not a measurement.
{"formula": "CdSiAsP", "space_group": "Cc", "property": "point defect", "of": {"defect": "Cd vacancy"}, "method": {"name": "HSE06 supercell at one k-point, with the atoms held where r²SCAN left them after a search in PBEsol, and corrected for its size", "program": "VASP 6.6.1, with our DFT code for the band gap and the permittivities, and pydefect 0.10.1 for the correction"}, "notes": ["Charges from +4 to −2 were calculated, in a supercell of 48 atoms whose images lie 10.6 Å apart. There, at one mean-value k-point, away from Γ, VASP relaxed 46 defect structures with PBEsol, and then, with r²SCAN, the best at each charge that the defect held. A relaxation stops, often at its first step in the second functional, once it is predicted to gain under 4 meV more in the first or 8 meV in the second, and that gain is counted. One that runs out of steps may have up to 50 meV left. The size correction (after Kumagai and Oba) uses a static permittivity of 12.5 to 13.2 by axis.", "The remaining notes are on the crystal's structure and ground state.", "The gap in r²SCAN is typically 20 to 30% too narrow, by our tests."], "caution": "Some of these results are doubtful; see the notes after them.", "values": {"host_band_gap_eV": 1.82, "stable_charges": [3, 2, -1, -2], "further_charges_may_be_stable": true, "transition_levels": [{"charges": "+3/+2", "above_valence_band_eV": 0.05, "below_conduction_band_eV": 1.77}, {"charges": "+2/-1", "above_valence_band_eV": 0.11, "below_conduction_band_eV": 1.71}, {"charges": "-1/-2", "above_valence_band_eV": 0.4, "below_conduction_band_eV": 1.42}]}, "structure": {"cell": {"a": 8.217, "b": 8.213, "c": 6.694, "beta": 127.05}, "sites": [["Cd", "4a", 0, 0.1332, 0], ["Si", "4a", 0.0128, 0.38, 0.5], ["As", "4a", 0.1545, 0.1443, 0.7493], ["P", "4a", 0.1121, 0.3991, 0.251]], "relaxed_in": "r²SCAN", "starting_structure": "a calculated one from the Open Quantum Materials Database"}, "ground_state": {"method": "r²SCAN", "program": "our DFT code", "energy_above_hull_meV_per_atom": 3, "magnetic_order": "none"}, "notes_on_the_results": {"notes": ["VASP then ran HSE06 on seven of the defect's structures and on the perfect cell, with the atoms held. Those are the states that were stable in r²SCAN or might become so, and the hybrid hasn't tested any other charge. The valence-band top is the perfect cell's highest level, moved by r²SCAN's step from its k-point to the true top, and the gap of 1.8 eV is HSE06's by our DFT code.", "As the Fermi level rises through the gap, the defect's charge goes from +3 to +2, then −1, then −2. (+3/+2) lies 0.05 eV above the valence-band top and 1.77 eV below the conduction-band bottom. (+2/−1) lies 0.11 eV above the valence-band top and 1.71 eV below the conduction-band bottom. It takes more than one electron at once (negative U), and there the charge +1 lies 0.15 eV higher and 0 lies 0.07 eV higher. (−1/−2) lies 0.40 eV above the valence-band top and 1.42 eV below the conduction-band bottom.", "Counting from the valence-band top, the study from r²SCAN's energies, in the same gap, has (+2/0) at 0.15 eV; (0/−1) at 0.18 eV; (−1/−2) at 0.21 eV.", "At a charge of −2, its 2 nearest P (at first 2.57 Å away) move about 0.15 Å inwards, and its 2 nearest As (at first 2.65 Å away) move about 0.25 Å inwards. At a charge of −1, with one unpaired electron and 50% of the atoms' spin on one P, its 2 nearest P (at first 2.57 Å away) move about 0.1 Å inwards, and its 2 nearest As (at first 2.65 Å away) move about 0.25 Å inwards. At a charge of +2, one As atom nearby moves 2.5 Å, into the empty site, and then has 2 P at 2.39 to 2.50 Å and 1 As at 2.56 Å. At a charge of +3, with one unpaired electron and 46% of the atoms' spin on one Si, one As atom nearby moves 2.5 Å, into the empty site, and then has 2 P at 2.38 to 2.51 Å and 1 As at 2.55 Å.", "At a charge of 0 or above, the vacancy's holes can bond the anions around it in many ways. So further starting structures brought those anions together, or moved one towards the empty site. The most promising new structures, if any, were also relaxed in r²SCAN, and count where it finds them clearly lower. A still lower one isn't ruled out. That near the valence-band top, and at so high a charge, (+3/+2) and (+2/−1) may not lie in the gap at all, given the error of the correction for the cell's size.", "At a charge of +2 and +3 it has in effect become As on Cd's site beside a vacancy of As. No barrier to that change was calculated, so a plain vacancy may persist, with other levels. Only the nearest neighbours are listed, so longer bonds may be left out."], "on_the_method": {"known_error": "This sort of defect wasn't checked systematically, but donors' levels deeper than 0.1 eV were 0.3 eV from measured ones on average, and anion vacancies' 0.5 eV."}}, "run_times": {"this_property": ["Our DFT code, r²SCAN single point (8 atoms, 60 k-points): 10 s on 4 vCPUs (AMD EPYC).", "Our DFT code, HSE06 single point with band energies (8 atoms, 80 k-points, bands at 4 k-points): 86 s on 16 vCPUs (AMD EPYC).", "Our DFT code, r²SCAN single point with band energies (8 atoms, 5×5×5 k-mesh, bands at 4 k-points): 13 s on 4 vCPUs (AMD EPYC).", "Our DFT code, r²SCAN DFPT Γ-point phonons, permittivity and Born charges with their ground state (8 atoms, 128 k-points, further k-points of its own for the field's response): 90 s on 16 vCPUs (AMD EPYC).", "pydefect, finite-size charge corrections, 46 runs: 2 to 3 s each on 4 vCPUs, summing to 1.7 min.", "Its runs, timed or not, include those on the perfect crystal, and the semilocal search for the defect's structures."]}}